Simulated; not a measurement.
{"series": "XPS lines: A vacancy of N, in a stack of amorphous HfO₂ between TiN(001) electrodes, by its depth", "what_changes": "its depth. The atom with the hole differs too, as each member says", "about": "These values are gathered from the members' own records, and the series may have further members that aren't given here. A pair of members is compared in the methods that have both. The methods disagree on it if two put it in opposite orders, each by more than any stated margin, and it's otherwise too close to tell if one is within that margin. Signs are counted likewise. A percentage is null where the mean size is within the margin. Agreement between methods doesn't show that they're right.", "quantities": [{"quantity": "the change that the defect makes in an atom's N 1s binding energy, in eV", "methods_and_checks": ["XPS binding energies by ΔSCF in VASP 6.6.1, with plane waves to 420 eV and PAW potentials, in the meta-GGA r²SCAN, the meta-GGA LAK and the GGA PBEsol, each self-consistent. A binding energy is the total energy with one core electron taken from one atom, less the ground state's, with the atoms held. The valence electrons relax about the hole. The hole is spherical and has no spin, and the other core electrons are frozen, so there are no multiplets, spin–orbit splittings, satellites or widths. The structures were relaxed beforehand in our DFT code's r²SCAN. The runs have the one k-point (¼, ¼, 0), 0.2 eV of Gaussian smearing and no spin. The electron goes to the Fermi level, so the cell stays neutral. The hole's periodic images are removed by this study's own model of a Gaussian charge between grounded plates, with the oxide's calculated optical permittivity. The metal's electrons screen the hole, partly on its own atom, whose gain is counted in the bands within about 1 eV of the Fermi level. Holes are made only in the metal and within about 5.5 Å of it, since in so small a cell a further one and its images can pull the oxide's conduction band down to the Fermi level. The defect has the lowest form that a search found near its site, from starts that were built by rule or proposed by learned potentials. It's named as it was built, and its bonds show what it became. Only a few of the added and near atoms have a hole. Most near ones were picked for a bond to an added atom or for the largest change of their potential in our DFT code, so they aren't typical. The Fermi level sets its charge. Its own images are removed by that model too, with the static permittivity and a charge that is fitted to the far atoms' levels. Each binding energy is calculated as a difference from the same line in a gas, and put on an absolute scale by the measured N 1s at 405.56 eV in NH₃ (as given in Huang, J. Chem. Theory Comput., 20, 7990, 2024). A shift uses no measured value. Against measurements, this study's HSE06 values (r²SCAN's at metals) were off on average by 0.32 eV (28.4%) in 55 shifts of atoms at interfaces or defects (with the right sign in 50 of the 51 of 0.3 eV or more), 0.33 eV (12.1%) in 16 shifts between layers (with the right sign in 16 of the 16 of 0.3 eV or more) and 0.42 eV (42% of a typical shift of 1 eV) in 38 lines counted from another element's or from a metal's Fermi level. Our marks are 25% with nine right signs in ten for each of the first two groups, and 0.5 eV for the third. By those, the first misses. Without GeO₂'s values, whose miss led us to change Ge's PAW file, the first group was 0.29 eV (26.6%) off, and the first misses. 49 more measured values have no calculated one. A measured peak's assignment to a bonding is itself often inferred, and some were measured on another shell, as Ga's and Ge's 3d. As a test of the frozen core, HSE06's shifts between gas molecules were set against all-electron ΔSCF in PySCF: N 1s was, on average over 5 shifts, 0.07 eV (2%) off. Each value is one atom's, in one small model, and atoms of one bonding differ by a few tenths of an eV in a glass. The core is frozen but for the hole."], "members": [{"member": "a vacancy of N (built at N60), 4.2 Å into the electrode from the electrode's outer plane at interface 1: N82, 3.0 Å from the defect's centre, with bonds to six Ti", "r²SCAN": 0.06, "LAK": 0.06, "PBEsol": 0.05}, {"member": "a vacancy of N (built at N113), in the electrode's outer plane at interface 1: N121, 2.9 Å from the defect's centre, with bonds to five Ti and one Hf", "r²SCAN": 0.21, "LAK": 0.21, "PBEsol": 0.2}], "agreement": {"margin": 0.1, "all methods": {"on_each_member's_sign": {"agree": 1, "disagree": 0, "too_close_to_tell": 1}, "on_each_pair's_order": {"agree": 1, "disagree": 0}}, "LAK against r²SCAN": {"on_each_member's_sign": {"agree": 1, "disagree": 0, "too_close_to_tell": 1}, "on_each_pair's_order": {"agree": 1, "disagree": 0}, "mean_difference": 0.0, "mean_absolute_difference_as_percent_of_the_mean_size": 0.0, "mean_absolute_difference_in_changes_between_members_as_percent_of_their_mean_size": 0.0}, "PBEsol against r²SCAN": {"on_each_member's_sign": {"agree": 1, "disagree": 0, "too_close_to_tell": 1}, "on_each_pair's_order": {"agree": 1, "disagree": 0}, "mean_difference": -0.01, "mean_absolute_difference_as_percent_of_the_mean_size": 7.4, "mean_absolute_difference_in_changes_between_members_as_percent_of_their_mean_size": 0.0}}}, {"quantity": "the change that the defect makes in an atom's Ti 2p binding energy, in eV", "methods_and_checks": ["XPS binding energies by ΔSCF in VASP 6.6.1, with plane waves to 420 eV and PAW potentials, in the meta-GGA r²SCAN, the meta-GGA LAK and the GGA PBEsol, each self-consistent. A binding energy is the total energy with one core electron taken from one atom, less the ground state's, with the atoms held. The valence electrons relax about the hole. The hole is spherical and has no spin, and the other core electrons are frozen, so there are no multiplets, spin–orbit splittings, satellites or widths. The structures were relaxed beforehand in our DFT code's r²SCAN. The runs have the one k-point (¼, ¼, 0), 0.2 eV of Gaussian smearing and no spin. The electron goes to the Fermi level, so the cell stays neutral. The hole's periodic images are removed by this study's own model of a Gaussian charge between grounded plates, with the oxide's calculated optical permittivity. The metal's electrons screen the hole, partly on its own atom, whose gain is counted in the bands within about 1 eV of the Fermi level. Holes are made only in the metal and within about 5.5 Å of it, since in so small a cell a further one and its images can pull the oxide's conduction band down to the Fermi level. The defect has the lowest form that a search found near its site, from starts that were built by rule or proposed by learned potentials. It's named as it was built, and its bonds show what it became. Only a few of the added and near atoms have a hole. Most near ones were picked for a bond to an added atom or for the largest change of their potential in our DFT code, so they aren't typical. The Fermi level sets its charge. Its own images are removed by that model too, with the static permittivity and a charge that is fitted to the far atoms' levels. Each binding energy is calculated as a difference from the same line in a gas, and put on an absolute scale by the measured Ti 2p₃/₂ at 465.4 eV in TiCl₄ (as given in Kahk, Faraday Discuss., 236, 364, 2022). A shift uses no measured value. Against measurements, this study's HSE06 values (r²SCAN's at metals) were off on average by 0.32 eV (28.4%) in 55 shifts of atoms at interfaces or defects (with the right sign in 50 of the 51 of 0.3 eV or more), 0.33 eV (12.1%) in 16 shifts between layers (with the right sign in 16 of the 16 of 0.3 eV or more) and 0.42 eV (42% of a typical shift of 1 eV) in 38 lines counted from another element's or from a metal's Fermi level. Our marks are 25% with nine right signs in ten for each of the first two groups, and 0.5 eV for the third. By those, the first misses. Without GeO₂'s values, whose miss led us to change Ge's PAW file, the first group was 0.29 eV (26.6%) off, and the first misses. 49 more measured values have no calculated one. A measured peak's assignment to a bonding is itself often inferred, and some were measured on another shell, as Ga's and Ge's 3d. As a test of the frozen core, HSE06's shifts between gas molecules were set against all-electron ΔSCF in PySCF: Ti 2p was, in one shift, 0.29 eV (7%) too large. Each value is one atom's, in one small model, and atoms of one bonding differ by a few tenths of an eV in a glass. The core is frozen but for the hole."], "members": [{"member": "a vacancy of N (built at N60), 4.2 Å into the electrode from the electrode's outer plane at interface 1: Ti42, 2.2 Å from the defect's centre, with bonds to five N", "r²SCAN": -0.26, "LAK": -0.25, "PBEsol": -0.27}, {"member": "a vacancy of N (built at N113), in the electrode's outer plane at interface 1: Ti124, 2.3 Å from the defect's centre, with bonds to four N and one O", "r²SCAN": -0.24, "LAK": -0.22, "PBEsol": -0.26}], "agreement": {"margin": 0.1, "all methods": {"on_each_member's_sign": {"agree": 2, "disagree": 0}, "on_each_pair's_order": {"agree": 0, "disagree": 0, "too_close_to_tell": 1}}, "LAK against r²SCAN": {"on_each_member's_sign": {"agree": 2, "disagree": 0}, "on_each_pair's_order": {"agree": 0, "disagree": 0, "too_close_to_tell": 1}, "mean_difference": 0.015, "mean_absolute_difference_as_percent_of_the_mean_size": 6.0, "mean_absolute_difference_in_changes_between_members_as_percent_of_their_mean_size": null}, "PBEsol against r²SCAN": {"on_each_member's_sign": {"agree": 2, "disagree": 0}, "on_each_pair's_order": {"agree": 0, "disagree": 0, "too_close_to_tell": 1}, "mean_difference": -0.015, "mean_absolute_difference_as_percent_of_the_mean_size": 6.0, "mean_absolute_difference_in_changes_between_members_as_percent_of_their_mean_size": null}}}]}